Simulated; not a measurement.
{"formula": "ZnGa2Se4", "space_group": "I-4", "property": "relaxed structure and ground state", "method": {"name": "rev-vdW-DF2", "program": "VASP 6.6.1", "in_general": "The crystal is relaxed with density functional theory in VASP, a plane-wave PAW code, using rev-vdW-DF2, a nonlocal van der Waals functional, with spin. DFT starts from a learned potential's guess (PET-MAD or PET-OMat) where that lies near the starting structure, and from the starting structure too where the guess goes far. A few collinear magnetic orders are tried wherever a moment survives, and the relaxation keeps the starting symmetry unless such an order lowers it. All this is at 0 K, for perfectly ordered crystals, without zero-point energy, spin–orbit coupling or a Hubbard U. VASP gives the energies, forces and stresses, and our own optimiser moves the atoms and the cell, with the stress corrected for the finite cutoff."}, "structure": {"cell": {"a": 5.559, "c": 10.969}, "sites": [["Zn", "2a", 0, 0, 0], ["Ga", "2b", 0, 0, 0.5], ["Ga", "2c", 0, 0.5, 0.25], ["Se", "8g", 0.2303, 0.2645, 0.6348]], "relaxed_in": "rev-vdW-DF2", "starting_structure": "a calculated one from the Materials Project", "before_relaxation": {"space_group": "I-4", "cell": {"a": 5.561, "c": 10.953}, "sites": [["Zn", "2a", 0, 0, 0], ["Ga", "2b", 0, 0, 0.5], ["Ga", "2c", 0, 0.5, 0.25], ["Se", "8g", 0.2357, 0.2572, 0.6322]]}}, "values": {"volume_Å3_per_atom": 24.21, "density_g_per_cm3": 5.1, "formation_energy_eV_per_atom": -0.625, "band_gap_eV": 1.31, "least_direct_gap_eV": 1.31, "magnetic_order": "none"}, "notes_on_the_results": {"notes": ["Relaxed ZnGa₂Se₄: space group I-4, 7 atoms in the primitive cell, 24.21 Å³ per atom, 5.10 g/cm³", "Neighbours: Zn has 4 Se at 2.48 Å [ZnSe₄ tetrahedron]. Ga1 has 4 Se at 2.45 Å [GaSe₄ tetrahedron]. Ga2 has 4 Se at 2.45 Å [GaSe₄ tetrahedron, angles 105 to 118°]. Se has 2 Ga at 2.45 Å and 1 Zn at 2.48 Å. The shortest Zn–Ga distance is 3.90 Å and Ga–Ga 3.90 Å.", "Formation energy: −0.625 eV per atom, from hcp Zn (space group P6_3/mmc), α-Ga (space group Cmce) and trigonal Se (space group P3_121).", "Magnetism: no moments survive from a start with parallel spins.", "Band gap (rev-vdW-DF2): 1.31 eV, direct, at Γ."]}, "run_times": {"this_calculation": ["VASP, rev-vdW-DF2 single point, 2 runs (7 atoms): 29 s (128 k-points) and 30 s (32 k-points, spin-polarised, light settings) on 16 vCPUs (Intel Xeon).", "The learned potential PET-OMat, finite-difference Hessian to precondition DFT's relaxation (7 atoms): 11 s on 4 vCPUs (AMD EPYC).", "VASP, rev-vdW-DF2 relaxation (7 atoms, 32 k-points, 3 steps): 39 s on 16 vCPUs (AMD EPYC).", "VASP, rev-vdW-DF2 single point with band energies (7 atoms, 4×4×4 k-mesh, bands at 93 k-points): 48 s on 16 vCPUs (Intel Xeon).", "Together these used 40 vCPU-minutes."]}}